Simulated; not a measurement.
{"formula": "CaPd3S4", "space_group": "Pm-3n", "property": "Bader charges", "method": {"name": "r²SCAN, with Bader's analysis of the density", "program": "our DFT code", "known_error": "In our tests on over 100 crystals, our DFT code's and VASP's mean charges of an element differed by 0.01 e in the median, and by about 0.3 e at most, in perchlorates, where our DFT code's match a calculation with all the electrons."}, "notes": ["A Bader charge is not an oxidation state: in a salt it's usually smaller, and in an alloy it also counts how the atoms share the space.", "Our own script averages the atoms' charges, and gives any maximum of the density on a bond between two like atoms of a non-metal or metalloid to those atoms.", "Electrons between the atoms, as in an electride, count as an atom's unless the density has a maximum there."], "caution": "The crystal's structure or ground state is in some doubt; see the notes after the results.", "values": {"mean_charges_e": {"Ca": 1.52, "Pd": 0.37, "S": -0.66}, "mean_basin_volumes_Å3": {"Ca": 12.5, "Pd": 18.0, "S": 20.3}}, "structure": {"cell": {"a": 6.662}, "sites": [["Ca", "2a", 0, 0, 0], ["Pd", "6c", 0.25, 0, 0.5], ["S", "8e", 0.25, 0.25, 0.25]], "relaxed_in": "r²SCAN", "starting_structure": "a calculated one from the Open Quantum Materials Database"}, "ground_state": {"method": "r²SCAN", "program": "our DFT code", "energy_above_hull_meV_per_atom": 31, "magnetic_order": "none"}, "notes_on_the_results": {"notes": ["The remaining notes are on the crystal's structure and ground state.", "The ground state's bands, in r²SCAN, touch or overlap only slightly, and that functional can close a real gap."]}, "run_times": {"this_property": ["Our DFT code, r²SCAN single point with Bader charges (16 atoms, 128 k-points): 13 s on 4 vCPUs (AMD EPYC)."]}}